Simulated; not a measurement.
{"material": "amorphous Zr₀.₉Hf₀.₁O₂ on monolayer MoTe₂", "family": "amorphous insulators on monolayer channels", "design": {"channel": "MoTe2", "host": "Zr", "guest": "Hf", "share": 0.1, "nitrogen": 0}, "what": "one periodic stack of amorphous Zr₀.₉Hf₀.₁O₂ and monolayer MoTe₂, with two interfaces", "formula": "Hf5Mo12Zr41H8O96Te24", "method": "A stack is periodic, with one perfect trigonal prismatic sheet of 12 formula units between the two faces of a film of the insulator. The film was melted and quenched alone by the learned potential PET-MAD, with every mass set to 25 u, and four hydrogens on each face, which extra anions balance (two H₂O in an oxide). Restraints kept it within 21 Å, the anions apart, and each hydrogen on an anion near its face. That potential, with D3's dispersion, laid the sheet on the film and set the stack's height. Then r²SCAN+rVV10 relaxed its atoms for up to about eight steps at Γ, and r²SCAN at one other k-point lined up the sheet and the film's middle by the potentials at their atoms. The insulator's edges are medians over 6 cells of the glass alone, which PET-MAD quenched and r²SCAN relaxed. They are from PBE0 with 1/ε∞ of exact exchange, in one snapshot of PET-MAD's zero-point and 300 K vibrations. The sheet is cut from the 2H crystal, as r²SCAN+rVV10 relaxes that. Its edges are the free sheet's in HSE06, each moved as spin–orbit coupling moves r²SCAN's. The code is our DFT code, but for the crystal, the spin–orbit shifts and the glass's ε∞, which are VASP's.", "check_against_measurements": {"summary": "This method failed its check, against 20 barriers for holes by photoemission on MoS₂ and WS₂ of one or more layers. A change of insulator was 1.31 eV off (root mean square), where 0.5 was allowed and predicting no change gives 1.28. The values were 1.0 eV off, and the worst, one each of TiO₂ and ZnO, 2.5 eV. Three changes of channel on silica were 0.95 eV off, against 0.57. Six conduction edges by internal photoemission were from 0.4 eV too low to 1.4 eV too high. These figures are from before hydrogen was tethered to the anions in the melt. The channel's gap, which the barrier for electrons subtracts, is unchecked, as are the density, the permittivity and the bonds.", "properties": {}}, "caveats": ["The barriers rest on the dipoles of the film's faces, which the potential and the assumed amount of hydrogen set, and the standard errors leave that out. The potential feels no long-range field, and nothing keeps a film unpolarised. So a stack's barriers are for the film's middle, between faces whose own can differ by 2 eV. An insulator that is grown on a sheet may meet it quite differently, and its screening of the sheet's gap isn't included.", "A stack has a gap if r²SCAN gives it over 0.3 eV at its one k-point. The others are averaged in, and the mean is unsound if they are the majority.", "By our own rule, a cell is partly crystallised if its cations' strongest Bragg peak is over half a perfect crystal's. Glassy ones have 0.15 to 0.4 of it, and some lie between.", "The hybrid's gaps of these glasses can miss those of real films by about 2 eV either way. Silica's is 9.9 eV against a measured 8.9 (Afanas'ev and Stesmans, 2000).", "The quick quench leaves defects in some films, such as molecules of water, or silicon with under four anions."], "this_stack": {"electron_barrier_ev": 1.346, "hole_barrier_ev": 2.859, "r2scan_gap_at_one_k_point_ev": 1.495}, "mean_of_all_stacks": {"electron_barrier_ev": 1.371, "hole_barrier_ev": 2.832, "percent_with_a_gap": 100.0}, "partly_crystallised": false, "strongest_bragg_peak_of_the_cations": 0.329, "closest_pair_across_without_hydrogen": {"atoms": "Te–O", "angstrom": 3.14}, "hydrogens_on_no_anion": 0, "oxygens_with_two_or_more_hydrogens": 1, "quench_ps": 14.4, "structure_from_learned_potential": {"lattice_angstrom": [[12.271, 0.0, 0.0], [-6.135, 10.627, 0.0], [0.0, 0.0, 22.922]], "sites_fractional": [["Mo", 0.1843, 0.671, 0.0745], ["Te", 0.8494, 0.3373, 0.9959], ["Te", 0.8492, 0.3366, 0.1527], ["Mo", 0.3487, 0.0019, 0.074], ["Te", 0.0163, 0.6696, 0.9966], ["Te", 0.0164, 0.6705, 0.1525], ["Mo", 0.1826, 0.1706, 0.0742], ["Te", 0.8516, 0.8387, 0.9948], ["Te", 0.849, 0.8383, 0.1526], ["Mo", 0.3488, 0.503, 0.0732], ["Te", 0.017, 0.172, 0.9956], ["Te", 0.0157, 0.1721, 0.1517], ["Mo", 0.5169, 0.8393, 0.0723], ["Te", 0.1834, 0.5049, 0.9955], ["Te", 0.1847, 0.5048, 0.1528], ["Mo", 0.5151, 0.3365, 0.0737], ["Te", 0.1831, 0.0028, 0.9967], ["Te", 0.1831, 0.004, 0.1526], ["Mo", 0.6859, 0.6711, 0.0722], ["Te", 0.3487, 0.3365, 0.9954], ["Te", 0.3486, 0.3371, 0.1525], ["Mo", 0.8501, 0.0046, 0.0734], ["Te", 0.5166, 0.6701, 0.9946], ["Te", 0.5189, 0.6726, 0.1478], ["Mo", 0.6829, 0.1704, 0.0738], ["Te", 0.3485, 0.8366, 0.9949], ["Te", 0.3517, 0.8373, 0.1527], ["Mo", 0.8482, 0.503, 0.0744], ["Te", 0.5155, 0.1691, 0.9958], ["Te", 0.5139, 0.1678, 0.1511], ["Mo", 0.0157, 0.8375, 0.0748], ["Te", 0.6826, 0.5019, 0.9949], ["Te", 0.6812, 0.5037, 0.1523], ["Mo", 0.0173, 0.3391, 0.0739], ["Te", 0.684, 0.0054, 0.9948], ["Te", 0.6831, 0.0034, 0.1516], ["Zr", 0.8953, 0.6216, 0.8097], ["O", 0.1436, 0.553, 0.7012], ["O", 0.9722, 0.787, 0.8658], ["Zr", 0.1211, 0.6679, 0.5285], ["O", 0.4692, 0.6473, 0.2691], ["O", 0.5551, 0.155, 0.6309], ["Hf", 0.5063, 0.1662, 0.7154], ["O", 0.881, 0.1147, 0.6959], ["O", 0.729, 0.0283, 0.6073], ["O", 0.9116, 0.8363, 0.3562], ["Zr", 0.8867, 0.9807, 0.3185], ["Zr", 0.9375, 0.8347, 0.5499], ["Zr", 0.2956, 0.1538, 0.8015], ["Zr", 0.7495, 0.5346, 0.4921], ["O", 0.6192, 0.6297, 0.7311], ["Zr", 0.2826, 0.4082, 0.7514], ["O", 0.3435, 0.1607, 0.2959], ["O", 0.0473, 0.599, 0.6152], ["O", 0.8898, 0.0232, 0.8005], ["O", 0.8444, 0.2094, 0.7941], ["O", 0.8513, 0.7529, 0.7771], ["Zr", 0.6475, 0.9861, 0.4589], ["O", 0.2419, 0.8736, 0.6888], ["Zr", 0.2644, 0.7248, 0.6561], ["O", 0.8249, 0.8834, 0.6073], ["Zr", 0.7279, 0.0152, 0.7574], ["O", 0.6755, 0.9865, 0.3719], ["O", 0.8488, 0.3267, 0.3199], ["Zr", 0.5711, 0.2113, 0.4403], ["O", 0.4448, 0.8453, 0.4084], ["O", 0.2427, 0.6486, 0.477], ["O", 0.2741, 0.8099, 0.5764], ["O", 0.5649, 0.3371, 0.5013], ["O", 0.8423, 0.1202, 0.2919], ["Zr", 0.1922, 0.4599, 0.4643], ["Zr", 0.6057, 0.4628, 0.7576], ["O", 0.561, 0.3484, 0.6793], ["O", 0.0617, 0.2701, 0.4768], ["O", 0.051, 0.0705, 0.2759], ["O", 0.4446, 0.2836, 0.3973], ["O", 0.956, 0.6817, 0.5164], ["O", 0.7529, 0.6964, 0.5225], ["Zr", 0.5845, 0.6852, 0.4908], ["O", 0.8621, 0.5575, 0.2991], ["O", 0.5759, 0.8677, 0.7917], ["Zr", 0.67, 0.1233, 0.3206], ["O", 0.3641, 0.0821, 0.4533], ["O", 0.7073, 0.8197, 0.3094], ["O", 0.3474, 0.119, 0.5749], ["O", 0.402, 0.0486, 0.7861], ["O", 0.4175, 0.3642, 0.5793], ["O", 0.202, 0.3548, 0.5861], ["O", 0.1913, 0.8336, 0.4757], ["Hf", 0.2559, 0.7279, 0.394], ["O", 0.3849, 0.3893, 0.3013], ["Zr", 0.5343, 0.3516, 0.3206], ["O", 0.595, 0.5378, 0.4491], ["O", 0.8342, 0.4321, 0.4718], ["O", 0.9419, 0.477, 0.8089], ["O", 0.6268, 0.2729, 0.2714], ["O", 0.3846, 0.5169, 0.685], ["O", 0.9737, 0.9293, 0.711], ["O", 0.561, 0.6573, 0.5866], ["O", 0.3857, 0.2111, 0.8771], ["Zr", 0.0882, 0.4247, 0.6233], ["Zr", 0.2106, 0.212, 0.3123], ["O", 0.4603, 0.7796, 0.6576], ["O", 0.7278, 0.4669, 0.5842], ["O", 0.7195, 0.1843, 0.4281], ["O", 0.1126, 0.3294, 0.6937], ["Hf", 0.3802, 0.5119, 0.5973], ["O", 0.004, 0.9125, 0.4682], ["Hf", 0.9299, 0.08, 0.6136], ["O", 0.7131, 0.5171, 0.8299], ["O", 0.8185, 0.0861, 0.4942], ["O", 0.688, 0.86, 0.6997], ["O", 0.2465, 0.2159, 0.4905], ["O", 0.0536, 0.4584, 0.529], ["O", 0.2593, 0.5834, 0.6004], ["O", 0.1587, 0.9612, 0.774], ["Zr", 0.8024, 0.3362, 0.7621], ["Zr", 0.3169, 0.0516, 0.3685], ["O", 0.647, 0.5411, 0.3136], ["O", 0.3327, 0.707, 0.3192], ["Zr", 0.0086, 0.2173, 0.7616], ["O", 0.1321, 0.0542, 0.8631], ["O", 0.095, 0.9025, 0.5987], ["O", 0.1186, 0.3947, 0.8001], ["O", 0.5017, 0.6431, 0.3799], ["O", 0.3848, 0.5234, 0.5027], ["O", 0.9368, 0.2473, 0.5924], ["O", 0.5745, 0.8416, 0.5237], ["O", 0.5248, 0.0416, 0.5004], ["Zr", 0.8686, 0.5408, 0.6417], ["O", 0.2461, 0.7343, 0.8509], ["Zr", 0.5267, 0.8196, 0.3302], ["Zr", 0.3428, 0.9752, 0.5238], ["O", 0.0463, 0.6334, 0.4], ["O", 0.111, 0.1213, 0.6463], ["Zr", 0.2302, 0.2002, 0.5776], ["Zr", 0.9742, 0.272, 0.3401], ["Zr", 0.548, 0.3016, 0.5908], ["Zr", 0.708, 0.6933, 0.3695], ["Zr", 0.8852, 0.2792, 0.4948], ["Zr", 0.3414, 0.5247, 0.334], ["O", 0.9669, 0.1146, 0.3829], ["O", 0.2068, 0.5352, 0.385], ["Zr", 0.4119, 0.3739, 0.4628], ["Zr", 0.4913, 0.7173, 0.7399], ["O", 0.7396, 0.2594, 0.5527], ["O", 0.3267, 0.7505, 0.7449], ["O", 0.292, 0.3909, 0.4081], ["O", 0.3506, 0.5769, 0.7916], ["Zr", 0.2633, 0.8643, 0.7781], ["Zr", 0.1524, 0.9836, 0.6772], ["O", 0.4159, 0.3591, 0.7785], ["Zr", 0.7455, 0.1916, 0.6279], ["O", 0.083, 0.7045, 0.777], ["Zr", 0.8737, 0.4619, 0.3847], ["O", 0.1452, 0.3425, 0.3046], ["O", 0.9733, 0.3698, 0.4136], ["Zr", 0.1545, 0.5753, 0.7875], ["O", 0.5586, 0.9699, 0.2775], ["Zr", 0.798, 0.7732, 0.6948], ["O", 0.86, 0.3631, 0.6752], ["O", 0.1798, 0.1049, 0.3853], ["O", 0.5087, 0.1099, 0.3625], ["O", 0.6581, 0.122, 0.7196], ["Zr", 0.0179, 0.7855, 0.4123], ["O", 0.8083, 0.5272, 0.7273], ["Hf", 0.0659, 0.1116, 0.4561], ["Zr", 0.9857, 0.9292, 0.8035], ["O", 0.3259, 0.1393, 0.7052], ["O", 0.0316, 0.07, 0.5449], ["O", 0.8302, 0.6279, 0.4123], ["Zr", 0.6189, 0.8417, 0.608], ["O", 0.6757, 0.3695, 0.3827], ["O", 0.6238, 0.2928, 0.776], ["O", 0.1675, 0.2082, 0.7764], ["O", 0.8685, 0.7026, 0.6375], ["O", 0.1969, 0.8649, 0.3627], ["O", 0.6994, 0.813, 0.4346], ["H", 0.7818, 0.5611, 0.2971], ["H", 0.5363, 0.6279, 0.266], ["H", 0.9159, 0.599, 0.2662], ["H", 0.7146, 0.3369, 0.2672], ["H", 0.0358, 0.813, 0.8957], ["H", 0.4724, 0.2766, 0.8775], ["H", 0.3232, 0.7464, 0.8682], ["H", 0.1269, 0.1077, 0.8923]]}, "structure_after_r2scan": {"lattice_angstrom": [[12.271, 0.0, 0.0], [-6.135, 10.627, 0.0], [0.0, 0.0, 22.922]], "sites_fractional": [["Mo", 0.2713, 0.6727, 0.0719], ["Te", 0.9232, 0.3401, 0.9899], ["Te", 0.924, 0.3392, 0.1545], ["Mo", 0.4069, 0.9891, 0.0716], ["Te", 0.0881, 0.6734, 0.0015], ["Te", 0.0896, 0.6723, 0.1448], ["Mo", 0.2749, 0.1733, 0.0723], ["Te", 0.9236, 0.8437, 0.9935], ["Te", 0.9236, 0.8402, 0.156], ["Mo", 0.4072, 0.491, 0.073], ["Te", 0.0913, 0.1742, 0.0026], ["Te", 0.0939, 0.1775, 0.1437], ["Mo", 0.5902, 0.8552, 0.0723], ["Te", 0.2575, 0.5072, 0.9901], ["Te", 0.2555, 0.5073, 0.1543], ["Mo", 0.5909, 0.3558, 0.0716], ["Te", 0.2555, 0.0044, 0.9906], ["Te", 0.2593, 0.0069, 0.1552], ["Mo", 0.7743, 0.673, 0.0728], ["Te", 0.424, 0.3424, 0.9907], ["Te", 0.4256, 0.34, 0.1544], ["Mo", 0.9086, 0.9928, 0.0745], ["Te", 0.591, 0.6724, 0.0012], ["Te", 0.5925, 0.6732, 0.1429], ["Mo", 0.7735, 0.173, 0.0721], ["Te", 0.4237, 0.8388, 0.9901], ["Te", 0.4218, 0.8381, 0.1538], ["Mo", 0.9076, 0.4899, 0.0725], ["Te", 0.5904, 0.1726, 0.0003], ["Te", 0.5894, 0.1709, 0.1419], ["Mo", 0.0907, 0.8563, 0.074], ["Te", 0.7585, 0.5075, 0.99], ["Te", 0.7563, 0.5045, 0.1542], ["Mo", 0.0906, 0.3577, 0.0718], ["Te", 0.7584, 0.0064, 0.991], ["Te", 0.7549, 0.0057, 0.1552], ["Zr", 0.8778, 0.6186, 0.8091], ["O", 0.1276, 0.5475, 0.7018], ["O", 0.9636, 0.7805, 0.864], ["Zr", 0.1018, 0.6679, 0.5287], ["O", 0.4514, 0.6572, 0.2655], ["O", 0.537, 0.1528, 0.6302], ["Hf", 0.4881, 0.1623, 0.7148], ["O", 0.8615, 0.1124, 0.6968], ["O", 0.7123, 0.0279, 0.6065], ["O", 0.8915, 0.843, 0.3581], ["Zr", 0.8651, 0.9861, 0.3197], ["Zr", 0.9176, 0.8307, 0.5516], ["Zr", 0.2778, 0.1514, 0.8021], ["Zr", 0.7298, 0.5343, 0.4931], ["O", 0.6016, 0.6281, 0.7319], ["Zr", 0.2638, 0.4058, 0.7516], ["O", 0.3217, 0.162, 0.2977], ["O", 0.0351, 0.6029, 0.6171], ["O", 0.8722, 0.0206, 0.801], ["O", 0.8254, 0.2071, 0.7943], ["O", 0.8323, 0.7511, 0.7789], ["Zr", 0.6304, 0.9853, 0.4582], ["O", 0.2246, 0.8724, 0.689], ["Zr", 0.2445, 0.7216, 0.6559], ["O", 0.8069, 0.882, 0.6088], ["Zr", 0.7106, 0.0146, 0.7589], ["O", 0.6585, 0.9864, 0.3713], ["O", 0.8358, 0.3404, 0.3204], ["Zr", 0.5533, 0.2115, 0.4411], ["O", 0.4264, 0.8465, 0.4076], ["O", 0.2229, 0.6486, 0.4762], ["O", 0.258, 0.8084, 0.5762], ["O", 0.5469, 0.337, 0.5016], ["O", 0.825, 0.1301, 0.2944], ["Zr", 0.1714, 0.4603, 0.4621], ["Zr", 0.5857, 0.4589, 0.7578], ["O", 0.5391, 0.3443, 0.6793], ["O", 0.0456, 0.2715, 0.4786], ["O", 0.0284, 0.0728, 0.278], ["O", 0.4249, 0.2828, 0.398], ["O", 0.9319, 0.6743, 0.5228], ["O", 0.7328, 0.6968, 0.5228], ["Zr", 0.5643, 0.6844, 0.4916], ["O", 0.8596, 0.5811, 0.3044], ["O", 0.5572, 0.8667, 0.792], ["Zr", 0.6535, 0.1297, 0.3215], ["O", 0.3475, 0.0826, 0.4545], ["O", 0.6883, 0.8214, 0.3088], ["O", 0.3297, 0.1193, 0.5758], ["O", 0.3872, 0.0441, 0.7838], ["O", 0.3989, 0.363, 0.5785], ["O", 0.1837, 0.3521, 0.588], ["O", 0.1698, 0.835, 0.478], ["Hf", 0.239, 0.7301, 0.3932], ["O", 0.3664, 0.391, 0.3021], ["Zr", 0.517, 0.3549, 0.3213], ["O", 0.5738, 0.537, 0.45], ["O", 0.8155, 0.4323, 0.4728], ["O", 0.9237, 0.4741, 0.8082], ["O", 0.6057, 0.2729, 0.2726], ["O", 0.3676, 0.5115, 0.685], ["O", 0.9565, 0.9273, 0.7129], ["O", 0.5408, 0.6569, 0.5865], ["O", 0.3773, 0.1902, 0.8745], ["Zr", 0.0706, 0.4218, 0.624], ["Zr", 0.1898, 0.213, 0.3139], ["O", 0.4426, 0.778, 0.658], ["O", 0.7078, 0.4666, 0.5851], ["O", 0.7025, 0.1852, 0.4263], ["O", 0.0933, 0.3245, 0.6946], ["Hf", 0.3619, 0.51, 0.5975], ["O", 0.9828, 0.9099, 0.4695], ["Hf", 0.9124, 0.0779, 0.6152], ["O", 0.6957, 0.5127, 0.8283], ["O", 0.8018, 0.0873, 0.493], ["O", 0.669, 0.8583, 0.7004], ["O", 0.2265, 0.2139, 0.4908], ["O", 0.035, 0.4585, 0.5305], ["O", 0.2421, 0.5809, 0.6012], ["O", 0.1421, 0.9592, 0.775], ["Zr", 0.7853, 0.3347, 0.7614], ["Zr", 0.2992, 0.0549, 0.3695], ["O", 0.6317, 0.5427, 0.3144], ["O", 0.3145, 0.712, 0.318], ["Zr", 0.9906, 0.2147, 0.7631], ["O", 0.1151, 0.0514, 0.8642], ["O", 0.0769, 0.903, 0.5994], ["O", 0.1003, 0.3925, 0.7999], ["O", 0.4839, 0.6445, 0.3775], ["O", 0.3639, 0.5224, 0.5027], ["O", 0.9193, 0.245, 0.5931], ["O", 0.5586, 0.843, 0.5241], ["O", 0.5086, 0.042, 0.5003], ["Zr", 0.8527, 0.5422, 0.6407], ["O", 0.2271, 0.7336, 0.8505], ["Zr", 0.5086, 0.8238, 0.3275], ["Zr", 0.3253, 0.9747, 0.5248], ["O", 0.0297, 0.6375, 0.4038], ["O", 0.0931, 0.119, 0.6475], ["Zr", 0.2107, 0.1979, 0.5781], ["Zr", 0.9598, 0.2817, 0.3395], ["Zr", 0.5288, 0.3002, 0.591], ["Zr", 0.6891, 0.6964, 0.3686], ["Zr", 0.8686, 0.2797, 0.4955], ["Zr", 0.3253, 0.5285, 0.3311], ["O", 0.9526, 0.1239, 0.3835], ["O", 0.1905, 0.5381, 0.3827], ["Zr", 0.3916, 0.3732, 0.4631], ["Zr", 0.473, 0.7163, 0.7406], ["O", 0.7227, 0.2578, 0.5525], ["O", 0.3079, 0.7472, 0.7442], ["O", 0.2722, 0.3907, 0.408], ["O", 0.3329, 0.5749, 0.7913], ["Zr", 0.2462, 0.8615, 0.7784], ["Zr", 0.1343, 0.981, 0.6785], ["O", 0.3968, 0.3552, 0.7792], ["Zr", 0.7291, 0.1906, 0.628], ["O", 0.0651, 0.6999, 0.7739], ["Zr", 0.8573, 0.4674, 0.3865], ["O", 0.1296, 0.3462, 0.3038], ["O", 0.9614, 0.3755, 0.4151], ["Zr", 0.1368, 0.5731, 0.7879], ["O", 0.5464, 0.9778, 0.2772], ["Zr", 0.7788, 0.7715, 0.6968], ["O", 0.8444, 0.3636, 0.6745], ["O", 0.159, 0.1028, 0.3868], ["O", 0.4909, 0.1129, 0.3631], ["O", 0.6424, 0.1219, 0.7184], ["Zr", 0.0007, 0.791, 0.4104], ["O", 0.7894, 0.5247, 0.726], ["Hf", 0.0455, 0.1114, 0.457], ["Zr", 0.9687, 0.9265, 0.8055], ["O", 0.3067, 0.1373, 0.7067], ["O", 0.0129, 0.0709, 0.5459], ["O", 0.8133, 0.6313, 0.4136], ["Zr", 0.6014, 0.8413, 0.6086], ["O", 0.6575, 0.3724, 0.3844], ["O", 0.6058, 0.2896, 0.7749], ["O", 0.1497, 0.2074, 0.7784], ["O", 0.8511, 0.7028, 0.6392], ["O", 0.1791, 0.8669, 0.3638], ["O", 0.6778, 0.8125, 0.4348], ["H", 0.7717, 0.5684, 0.3005], ["H", 0.5204, 0.6435, 0.2561], ["H", 0.8866, 0.569, 0.2664], ["H", 0.6903, 0.3363, 0.2615], ["H", 0.0285, 0.8026, 0.893], ["H", 0.4637, 0.2084, 0.8738], ["H", 0.3005, 0.7463, 0.8721], ["H", 0.1071, 0.1006, 0.8954]]}, "definitions": "The barrier for holes is the channel's valence edge less the insulator's, and that for electrons is the insulator's conduction edge less the channel's. By our own rule, the glass's valence edge passes over one filled level for every 20 anions, which in oxides usually puts it 0.2 to 0.7 eV under the highest, and with nitrogen can put it further. Its conduction edge passes over up to as many empty levels that are spread over fewer than ten atoms.", "run_times": ["r²SCAN and HSE06 on the channel in our DFT code, 2 runs (3 to 12 atoms): 17 to 235 s each on 16 vCPUs (AMD EPYC, Intel Xeon).", "melt, quench and vibrations of the glass with PET-MAD, 6 runs (99 atoms): 2,124 to 2,845 s each on 4 vCPUs (AMD EPYC).", "r²SCAN relaxation of the glass in our DFT code, 6 runs (99 atoms): 138 to 307 s each on 16 vCPUs (AMD EPYC).", "levels of the glass in our DFT code, once with HSE06 and twice with dielectric-dependent PBE0, 6 runs (99 atoms): 221 to 571 s each on 16 vCPUs (AMD EPYC, Intel Xeon).", "melt and quench of the film with PET-MAD, 16 runs (150 atoms): 2,402 to 4,695 s each on 4 vCPUs (AMD EPYC).", "relaxation of the sheet on the film with PET-MAD and D3, 16 runs (186 atoms): 472 to 1,298 s each on 4 vCPUs (AMD EPYC).", "r²SCAN+rVV10 relaxation of the stack in our DFT code, 16 runs (186 atoms): 109 to 322 s each on 16 vCPUs (AMD EPYC, Intel Xeon)."]}